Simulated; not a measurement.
{"fragment": "MoO", "formula": "MoO", "covered_by": "Si*, 20 in the cell, or 14.8 a nm²", "face": "Mo₃Si(110)", "about": "Part of a network of reactions for the thermal atomic layer deposition of Mo3Si on itself. The slab was cut from the crystal at rev-vdW-DF2's lattice (a = 4.891 Å), and is 6.7 Å thick, with its lowest 44% of atoms held and Si outermost. In rev-vdW-DF2 it had the lowest surface energy of 15 endings of 5 low-index faces that aren't polar, each in its smallest cell, at chemical potentials midway between those of the film's equilibria with its two neighbouring solids. In rev-vdW-DF2's tests of this slab with Cl, CO and an adatom, a finer k-mesh than the energies' moved an energy of adsorption by up to 0.008 eV (0.5%), a wider cell (where the site was the same) by 0.005 eV (0.3%), and more held layers by 0.05 eV (3.1%), where the percentages are of those energies' mean size.", "method": "Plane-wave PAW DFT in our DFT code. rev-vdW-DF2 made the structures and vibrations, from starts that learned potentials proposed, and r²SCAN+rVV10, optB88-vdW and RPBE are single points on those structures. optB88-vdW is close kin to rev-vdW-DF2, so their agreement shows little. RPBE has no dispersion, so it binds large fragments too weakly, to the slab and to each other. A star marks what is adsorbed. Energies are electronic, with no zero-point energy unless they say so. PET-MAD ran with D3 dispersion. The slab is Mo48Si24, with its lowest 32 atoms held, in a cell of 1.35 nm² by 25 Å, with a dipole correction. Its k-mesh is 2×2 shifted for structures and 3×3 shifted for energies, which are extrapolated from a Gaussian smearing of 0.2 eV. Each energy had a search for lower electronic states. rev-vdW-DF2's also tested for a magnet, and the other methods have spin only where it found one. In a bond or a structure the slab's atoms are marked (s) and the layer's (l), and z is from the slab's highest atom under the layer alone. Atoms count as bonded within 1.22 times the sum of their covalent radii plus 0.1 Å, and hollows of different stacking aren't told apart. Wavenumbers are with the slab held still, so by the reduced mass the stretch of a bond to one of its atoms is too low, by up to about half where that atom is much the lighter. The layer is held still too, so the stretch of a heavy atom's bond to one of its light atoms can be several times too low. The layer serves as the surface. Its atoms stay near their places in the lowest arrangement found in which all touch the slab, and none of the slab's moves by over about 1.8 Å. Each energy is taken against that layer alone. Whatever the equation names is added to the whole layer. Whether such a layer would form, or last at a process's temperature, isn't tested here.", "the_layer_alone_in_rev-vdW-DF2": {"copies_by_their_bonds": {"Si to 3 Mo and 2 Si": 8, "Si to 2 Mo and 1 Si": 4, "Si to 1 Mo and 1 Si": 4, "Si to 2 Mo and 2 Si": 2, "Si to 1 Mo": 2}, "contacts_of_bonding_length_between_copies": {"Si–Si": 27}}, "known_errors": ["Against 9 binding energies of H, O and small molecules on Ru, Rh and Ir, derived from measurements, the mean absolute error was 0.33 eV (29% of the mean size) in rev-vdW-DF2, 0.49 (43%) in r²SCAN+rVV10, 0.33 (29%) in optB88-vdW and 0.29 (25%) in RPBE. In rev-vdW-DF2, all of them were too strong. RPBE's error is mostly that of NH₃ and two alkanes, which it binds too weakly or not at all. In rev-vdW-DF2, 7 differences between them of over 0.2 eV (0.61 on average) were 25% off, and 100% had the right sign. So rev-vdW-DF2 missed our pass mark (0.2 eV and 25%, with differences under 50% off and 85% right in sign). Trends between faces are barely tested. No measured case had a halogen, a precursor or a large ligand, or was on Mo or a compound.", "In all 26 whole reactions that were checked against tabulated enthalpies (of metal halides, carbonyls and RuO₄), all four methods put the way from the gaseous precursor to the film too far uphill, by a mean 1.6 to 1.9 eV a molecule (47% to 57% of the mean size). Their spread doesn't show this error, and how it's shared among the steps is unknown.", "That check is of clean faces. Among spectators only two values were checked, water's binding among O on Ru and CO's barrier to burning among O on Rh (with 0.44 of a layer, against the measured 0.5), and the mean absolute error was 0.18 eV (20% of the mean size) in rev-vdW-DF2, 0.33 (37%) in r²SCAN+rVV10, 0.18 (21%) in optB88-vdW and 0.27 (30%) in RPBE. These are too few for a pass.", "A lower arrangement may exist. A fragment that is no step's reactant has seldom had such a start.", "Of 161 random states and tops on covered faces, a search twice as long from another seed found one lower by over 0.1 eV for 29 (18%), by 1.12 eV at most, and only a higher one for 25. It found one for 1 of the 2 that had none.", "In 14 random cases with no spin in the narrower cells, VASP's r²SCAN+rVV10 gave the saddles' heights over their two ends within 0.008 eV of this program's on average (1.0% of their mean size), and 0.04 eV at worst."], "search": "The learned potential PET-MAD relaxed 40 starts, and then 16 changes to the lowest. Another learned potential relaxed the lowest again, with more starts. DFT relaxed 5 of the proposed structures.", "reaction": "Mo(solid) + H2O(g) → MoO* + H2(g)", "its_energy_eV": {"covered": {"rev-vdW-DF2": -0.37, "r²SCAN+rVV10": -0.48, "optB88-vdW": -0.43, "RPBE": -0.23, "range": "0.25 eV, 66% of their mean size (0.11 eV without RPBE)", "signs": "agree"}, "clean": {"rev-vdW-DF2": -0.09, "r²SCAN+rVV10": 0.0, "optB88-vdW": -0.2, "RPBE": 0.11}}, "rise_from_the_clean_face_eV": {"rev-vdW-DF2": -0.28, "r²SCAN+rVV10": -0.49, "optB88-vdW": -0.24, "RPBE": -0.34, "range": "0.25 eV, 74% of their mean size (0.25 eV without RPBE)", "signs": "agree"}, "in_rev-vdW-DF2": {"bonded": "Mo to 1 Mo and 6 Si; O to 1 Si", "bonded_on_the_clean_face": "Mo to 3 Mo and 3 Si; O to 1 Si", "bonds_to_the_slab_Å": {"Mo1–Si(l)": [2.42, 2.43, 2.51, 2.58, 2.6], "Mo1–Si(s)": [2.54], "Mo1–Mo(s)": [3.22], "O2–Si(l)": [1.66]}, "own_bonds_Å": {"Mo1–O2": 2.0}, "bader_charge_e": -0.91, "bader_charges_e": {"Mo1": 0.45, "O2": -1.36}, "work_function_eV": {"the_layer_alone": 4.7, "with_it": 4.76}, "structure_Å": "Mo1 0.00 0.00 2.19; O2 -1.18 0.57 3.70; Mo(s) 1.55 0.01 -0.63; Si(s) -0.74 1.11 0.03; Si(l) 0.65 -1.95 0.90; Si(l) 1.26 1.95 1.52; Si(l) -1.83 -0.95 0.76; Si(l) 2.53 -0.31 1.76; Si(l) -2.02 1.56 2.67"}, "doubts": ["Some of these results are doubtful; see the notes after them."], "notes_on_the_results": {"doubts": ["MoO* moves distant atoms of the slab or the layer by up to 0.59 Å, so its energy may include a change of the face itself.", "In rev-vdW-DF2 1 of 5 starts of MoO* didn't stay as they were. The lowest of those moved an atom of the surface by 1.6 Å, 0.15 eV above the given state."]}, "run_times": ["a search for a fragment's layers with the learned potential PET-MAD (104 atoms): 2,033 s on 16 vCPUs (AMD EPYC).", "anneals by molecular dynamics, and relaxations with a learned potential, and not DFT (92 atoms): 119 s on one shared H100.", "relaxations with a learned potential, and not DFT, 2 runs (92 to 94 atoms): 2 to 13 s each on one shared H100.", "rev-vdW-DF2 relaxation of a slab in our DFT code, 10 runs (92 to 94 atoms): 85 to 486 s each on 16 vCPUs (AMD EPYC, Intel Xeon).", "rev-vdW-DF2 single point on a slab in our DFT code, with a search for lower electronic states, 4 runs (92 to 94 atoms): 17 to 721 s each on 16 vCPUs (AMD EPYC, Intel Xeon).", "a search for a fragment's poses with the learned potential PET-MAD (94 atoms): 484 s on 16 vCPUs (Intel Xeon).", "r²SCAN+rVV10 single point on a slab in our DFT code, with a search for lower electronic states, 2 runs (92 to 94 atoms): 129 to 210 s each on 16 vCPUs (AMD EPYC, Intel Xeon).", "optB88-vdW single point on a slab in our DFT code, with a search for lower electronic states, 2 runs (92 to 94 atoms): 67 to 316 s each on 16 vCPUs (AMD EPYC, Intel Xeon).", "RPBE single point on a slab in our DFT code, with a search for lower electronic states, 2 runs (92 to 94 atoms): 129 to 140 s each on 16 vCPUs (Intel Xeon).", "rev-vdW-DF2 force constants of an adsorbate by finite differences in our DFT code (94 atoms): 405 s on 16 vCPUs (AMD EPYC)."]}